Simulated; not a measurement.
{"formula": "CrRhSe4", "space_group": "C2/m", "property": "relaxed structure and formation energy", "method": {"name": "r²SCAN+rVV10", "program": "dft", "known_error": "On layered crystals in our tests, it missed measured formation enthalpies by 0.08 eV per atom and volumes by 1.9% on average. Its competing phases and elements may have used any of our builds. Put on one zero, their energies agreed within 0.13 meV per atom in nine of ten, but about one magnetic run in fifty ended in another state."}, "notes": ["A learned potential took the relaxation's first steps, and DFT finished it. No distortion of lower symmetry was looked for, except any that an order of spins or orbitals brings, so the crystal may be unstable against one.", "The hull is built from a list of measured and predicted phases of these elements, in the same method. Most of those were relaxed by a learned potential and then loosely by DFT, which in a few left the potential's cell as it was.", "In our tests the cohesive energies of 22 transition metals missed by 0.4 eV per atom on average, and a compound carries its elements' errors in proportion.", "The states at the Fermi level are averaged over about 0.1 eV.", "A label such as Se1 counts that element's sites, in the structure's order.", "Our list of phases has no other structure of this formula, so none was compared.", "Without a U, r²SCAN+rVV10 can turn an insulating sulfide or selenide with moments into a metal, as r²SCAN did GaV₄S₈ in our tests, though most such metals had no gap in HSE06 either.", "r²SCAN+rVV10 can give a metal moments that are too large, or that the real one lacks, and can choose the wrong order."], "values": {"formation_energy_eV_per_atom": -0.529, "energy_above_hull_meV_per_atom": 102, "cohesive_energy_eV_per_atom": 3.92, "band_gap_eV": 0.0, "states_at_fermi_level_per_eV_per_atom": 0.58, "unenhanced_sommerfeld_coefficient_mJ_per_K2_per_mol_of_atoms": 1.37, "density_g_per_cm3": 6.57, "volume_Å3_per_atom": 19.82, "magnetic_order": "antiferromagnetic", "kind_of_order_is_decided_in_this_method": true, "net_moment_μB_per_formula_unit": 0.0, "dimensions_of_bonding": 2, "is_polar": false, "nearest_neighbours_Å": {"Rh–Se": 2.48, "Cr–Se": 2.49}, "neighbours": {"Cr": "6 Se at 2.49 Å [CrSe₆ octahedron, angles 87 to 93°]", "Rh": "6 Se (4 at 2.48 and 2 at 2.49 Å) [RhSe₆ octahedron, angles 87 to 93°]", "Se1": "2 Rh at 2.48 Å and 1 Cr at 2.49 Å", "Se2": "2 Cr at 2.49 Å and 1 Rh at 2.49 Å"}, "shortest_distances_of_other_pairs_Å": {"Cr–Rh": 3.54, "Cr–Cr": 3.62, "Rh–Rh": 3.62}, "lowest_mixture_of_other_formulas": [{"formula": "Rh3Se8", "space_group": "R-3", "share_of_atoms": 0.458, "formation_energy_eV_per_atom": -0.474, "structure_is_from": "the Materials Project"}, {"formula": "Cr2Se3", "space_group": "R-3", "share_of_atoms": 0.417, "formation_energy_eV_per_atom": -0.834, "structure_is_from": "the Materials Project"}, {"formula": "RhSe2", "space_group": "Pnma", "share_of_atoms": 0.125, "formation_energy_eV_per_atom": -0.525, "structure_is_from": "the Materials Project"}], "energy_above_that_mixture_meV_per_atom": 102}, "structure": {"cell": {"a": 12.348, "b": 3.616, "c": 6.087, "beta": 118.94}, "sites": [["Cr", "2a", 0, 0, 0], ["Rh", "2d", 0, 0.5, 0.5], ["Se", "4i", 0.129, 0, 0.4663], ["Se", "4i", 0.3708, 0, 0.0349]], "relaxed_in": "r²SCAN+rVV10", "before_relaxation": {"source": "a calculated one from the Alexandria database", "space_group": "C2/m", "cell": {"a": 12.622, "b": 3.627, "c": 6.075, "beta": 117.97}, "sites": [["Cr", "2a", 0, 0, 0], ["Rh", "2d", 0, 0.5, 0.5], ["Se", "4i", 0.1274, 0, 0.4614], ["Se", "4i", 0.3727, 0, 0.0343]]}}, "notes_on_the_results": {"notes": ["Through its 6 Se, Cr shares edges with 2 Cr and 4 Rh. Through its 6 Se, Rh shares edges with 4 Cr and 2 Rh.", "The strongest bonds, judged by their lengths, form layers, and the shortest contact between those is Se–Se at 3.30 Å.", "The formation energy is relative to antiferromagnetic bcc Cr, fcc Rh and trigonal Se."]}, "run_times": {"relaxation_and_ground_state": ["The learned potential PET-OMat, first guess at the structure, which DFT may not use (6 atoms): 13 s on 4 vCPUs (AMD EPYC).", "r²SCAN+rVV10 single point, 2 runs (6 atoms): 12 s (80 k-points, spin-polarised) and 14 s (384 k-points, light settings) on 4 vCPUs (AMD EPYC).", "r²SCAN+rVV10 single point, 12 runs (spin-polarised, light settings): from 9 s (6 atoms, 384 k-points) to 44 s (24 atoms, 96 k-points) on 16 vCPUs, summing to 4.3 min.", "r²SCAN+rVV10 relaxation, 4 runs (spin-polarised): from 21 s (12 atoms, 160 k-points, 6 steps) to 38 s (6 atoms, 768 k-points, 5 steps) on 16 vCPUs (AMD EPYC), summing to 1.8 min.", "r²SCAN+rVV10 single point with band energies (12 atoms, 384 k-points, bands at 266 k-points, spin-polarised): 36 s on 16 vCPUs (AMD EPYC).", "Together these used 1.8 vCPU-hours."]}}